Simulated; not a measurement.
{"film": "amorphous InGaZnO₄ of low density (4.75 g/cm³)", "defect": "one added H", "series": "Added H atoms in amorphous InGaZnO₄ of low density (4.75 g/cm³), from site to site", "method": "Plane-wave PAW DFT in our DFT code, at the one k-point (¼, ¼, ¼) and at the film's own fixed lattice. r²SCAN found the structures, with the middle of a smooth cutoff at 330 eV in the searches and then at 540 eV. HSE06, DD-PBE0 and HISS are single points at those structures, at 510 eV. DD-PBE0 has 1/ε∞ = 0.337 of exact exchange, by the film's calculated ε∞, and HISS is a double range-separated hybrid. An even number of electrons was relaxed without spin, and then tested for a lower magnetic state in r²SCAN, but in the hybrids only at saddles with a narrow gap. \"HSE06, relaxed\" is no single point, but has each structure converged again in HSE06. At each charge DFT relaxed starting structures about the site, and for a full shell that stayed there a learned potential proposed more. The lowest form at the site was taken, which needn't be the lowest in the cell. Where hops were searched, it then settled, step by step, into any lower minimum that it reaches with its electrons kept, either over less than 0.2 eV or, if that minimum is no hop away, by a way no higher than its lowest hop. Values are for the settled form unless they say otherwise. H was searched throughout one sphere, of radius 3.5 Å about an O, so its forms lie at different places. At +1 it's a hydroxyl. At −1 it was searched as H⁻ on metal, and separately as a hydroxyl beside two electrons that metals trap within 4.2 Å of the H, and a level takes the lower of those in each method unless it says otherwise. That second search mostly began by drawing two metals together as the O between them made way. It had no learned potential, hops or settling, so how fast its form arises is unknown, and charge 0 wasn't started from it. A formation energy has the Fermi level at the conduction edge, counts O from ½O₂ and H from ½H₂ at rest, and has Kumagai and Oba's correction for a charge's images. A level (q/q′) is the Fermi level at which those charges tie. Levels are counted from the same method's conduction edge in the perfect cell, with its atoms at rest, so a negative one is in the gap and a positive one in the band. That edge is at Γ, from a 2×2×2 mesh. Electrons that spread over more than a quarter of the atoms are the band's, and give no value. Atoms' shares and charges, lengths and harmonic wavenumbers are r²SCAN's. A free energy adds the ideal gas and three modes for each atom that comes or goes, and no other change in the film's vibrations or edges. To see whether the glass itself had relaxed, each full shell's form was undone, with any missing O put back in the best of up to 25 holes. A form one hop away wasn't, and may include such a gain. It's the end of one of the lowest few hops, and others may end lower. In, Ga and Zn count as bonded to O within 2.65, 2.35 and 2.5 Å, and to H within 2.45, 2.2 and 2.25. A bond to O is broken or made if it passes that by 0.15 Å on both sides. Coordinates are in Å from the O, the vacant site, the H or the middle of two H.", "film's_making": "The film is modelled by 8 cubic, periodic and stoichiometric cells of 168 atoms, with no surface and no hydrogen of their own. A learned potential cooled each from a melt, at 10 K/ps from 1,900 to 700 K, in a swollen box that it then released, which left it less dense, with wider voids. r²SCAN relaxed the cells to zero pressure, though a cube keeps a shear stress of about 1 GPa, and aged them: it put a vacancy (neutral, and +2) or a proton at each O, or a hydride beside each metal atom, relaxed, undid that and relaxed again, and kept any form that was over 0.04 eV lower with no O–O or metal–metal bond. A wider search can still find lower ones. A sputtered or ALD film isn't made so, and its structure may differ.", "known_errors": "At 34 sites r²SCAN's search was repeated with twice the effort and another seed. Of their 60 forms, 49 kept their energy within 0.05 eV. Seven came out lower, by up to 0.4 eV (about 30% of r²SCAN's gap), and four higher, by up to 0.75. Forms in five compositions were relaxed again in cells eight times as large, in r²SCAN at the lower cutoff and with no new search. Some bare vacancies then gave their electrons to the band, and fell by 0.4 to 1.5 eV (30% of r²SCAN's gap or more), so the small cell can hold forms that a film wouldn't. They were all three neutral ones whose filled level lay within 0.3 eV of the conduction edge, three of 13 from there to 0.7, and seven of nine at +1 within 0.6, but none of 13 deeper forms. With electrons kept at the defect, 39 levels moved by 0.05 eV (root mean square; 4% of that gap), and 81 formation energies by 0.06, but 20 others, in which more than five atoms move over 0.5 Å, by 0.18 (15%). At the same structures, 16 r²SCAN levels differed in VASP by 0.04 eV, and 40 formation energies by 0.07 (root mean squares; 3 and 5% of the gap). From each method's conduction edge, 29 levels lay on average 0.57 eV higher in r²SCAN than in the RPA with G₀W₀'s edge, and 0.40 higher in HSE06 (19 and 14% of G₀W₀'s gap). DD-PBE0's and HISS's differed from the RPA's by 2 and 5% of it (root mean squares), though their gaps are 17% wider. Those tests were made before the hydroxyl was searched at −1. With about twice the starts its energy stayed within 0.05 eV at 17 of 24 sites, fell at six, by up to 0.3 eV (about 25% of r²SCAN's gap), and rose at one, by 0.4. A site then also starts from the whole cell's other minima, which lowered about one in eight, by a median of 0.3 eV and up to 1.2. Others may be missed by as much. In cells eight times as large, 20 forms with two electrons trapped beside one H were relaxed again too. Five of the nine whose filled level lay over r²SCAN's conduction edge or within 0.3 eV of it gave them to the band, but none of 11 deeper ones. With their electrons kept, their levels moved by 0.05 eV (root mean square; 3% of r²SCAN's gap). With the hydroxyl, 13 r²SCAN levels differed in VASP by 0.02 eV (2% of the gap), and 11 lay on average 0.57 eV over the RPA's, HSE06's 0.36 over, DD-PBE0's 0.04 under and HISS's 0.06 over (19, 12, 1 and 2% of G₀W₀'s gap). The correction for images puts its whole charge at the H, which by a model of two point charges lowers its level by about 0.02 eV.", "lab_check": "We found no measured thermodynamic level or formation energy of this defect in an amorphous film, so those and their trends with composition are unchecked. r²SCAN and HSE06 make H a shallow donor in crystalline ZnO, In₂O₃ and β-Ga₂O₃, as H or muonium is observed to be, while DD-PBE0 and HISS put its (+1/−1) level 0.3 eV under β-Ga₂O₃'s conduction edge. In dense amorphous InGaZnO₄ each method makes the lowest H⁺ stabler than the lowest H⁻ up to the conduction edge, in all eight cells, and in HSE06 no neutral atom was stable at any of 58 sites, as measured carriers and muons imply. A hydroxyl beside two trapped electrons, which was searched after that check, is stabler than the cell's lowest H⁺ at the edge in one of them in DD-PBE0 and HISS, and in none in r²SCAN or HSE06. With no bar set, H⁻'s filled level there (at the 50 or so sites where it stood out from the valence band) was on average 27% shallower in HSE06 than a measured state that grows with H but may be OH's, and 3 to 6% deeper in HISS and DD-PBE0. Five of hydrogen's harmonic wavenumbers in crystalline ZnO and In₂O₃ were 5.3% from measured ones in r²SCAN (root mean square, with the stretches' anharmonicity taken out), which just misses our bar of 5%. HSE06's gap of amorphous InGaZnO₄ is 21% under measured ones, and DD-PBE0's and HISS's are 8 to 9% over.", "cell": {"atoms": "In24 Ga24 Zn24 O96", "side_Å": 13.98, "film's_density_g/cm³": 4.75}, "site": "cell 8, site 114, an O that was chosen at random, apart from its cell's others", "cell's_gap_eV": {"r²SCAN": 1.48, "HSE06": 2.58, "DD-PBE0": 4.12, "HISS": 3.45, "HSE06, relaxed": 2.63}, "calculated_static_permittivity_in_the_correction": 8.0, "charges": [{"charge": "+1", "starting_structures": "51, of which 9 went to another place or bonding", "hydrogen_is": "a hydroxyl", "hydrogen": [{"nearest_O_Å": 0.999, "next_O_Å": 1.68, "between_those_O_Å": 2.67, "nearest_O's_metals": "In at 2.18 Å (5 O), In at 2.26 Å (5 O), In at 2.28 Å (5 O)", "Bader_charge_e": 0.61}], "from_the_chosen_site_Å": 3.83, "film's_change": {"furthest_move": "In by 0.33 Å"}, "atoms_within_3.5_Å_xyz": "H 0.00 0.00 0.00; O -0.73 0.03 -0.68; O 1.21 0.22 1.14; In -0.36 -2.13 -1.32; In 0.81 2.26 0.83; O 0.24 -2.43 0.74; Zn 0.00 -0.80 2.44; In 0.32 0.96 -2.45; In -2.47 0.97 0.25; O -1.18 2.32 1.31; O -2.01 -0.07 2.12; O 0.87 -1.05 -2.59; O 1.26 2.37 -1.24; Ga 3.03 -0.03 1.42", "H's_wavenumbers_cm⁻¹": [3038, 1185, 1052], "formation_energy_eV": {"r²SCAN": -0.4, "HSE06": -0.23, "DD-PBE0": 0.37, "HISS": 0.06, "HSE06, relaxed": -0.19}, "of_which_the_images'_correction_in_r²SCAN_eV": 0.16, "to_add_for_a_free_energy_eV": {"for its H, against 0.05 bar of H₂": {"100 °C": 0.45, "250 °C": 0.57}}}, {"charge": "0", "searched_without": "any start from the hydroxyl beside trapped electrons, which with one electron may be a form too, and the lowest", "starting_structures": "2, of which 1 trapped their charge elsewhere in the film and 1 gave electrons to the conduction band", "no_form": "r²SCAN found none here, and the hybrids weren't tried."}, {"charge": "−1", "searched_as": "H⁻ on metal", "starting_structures": "45, of which 6 went to another place or bonding", "hydrogen_is": "H on metal", "hydrogen": [{"nearest_O_Å": 2.447, "its_metals": "Ga at 1.57 Å (3 O), In at 2.28 Å (4 O)", "Bader_charge_e": -0.42}], "from_the_chosen_site_Å": 3.19, "film's_change": {"furthest_move": "O by 1.43 Å", "move_over_0.5_Å": "3 O and 1 Zn", "bonds_broken": "1 Ga–O and 1 Zn–O", "bonds_made": "1 Zn–O"}, "atoms_within_3.5_Å_xyz": "H 0.00 0.00 0.00; Ga -0.68 0.44 1.34; In 0.83 1.89 -0.96; O 1.39 -1.94 -0.55; O 2.39 1.15 0.13; Zn 2.48 -0.78 0.56; O -2.49 0.53 0.83; O 0.12 2.00 1.84; O 0.61 0.68 -2.63; O -1.65 -2.42 -0.03; O -0.87 -0.56 2.82; Ga -2.52 1.49 -0.78; Ga 0.12 -3.02 0.24; O -2.23 0.23 -2.07; O -1.13 2.74 -0.77; In 1.39 -1.35 -2.56; O 2.16 -0.34 2.48; Zn 2.04 1.66 2.02; Ga -3.04 -1.38 0.59", "H's_wavenumbers_cm⁻¹": [1896, 802, 633], "highest_filled_Kohn–Sham_level_with_over_8%_on_H,_where_near_or_over_the_valence_edge_eV": {"HISS": -3.31, "HSE06, relaxed": -2.43}, "formation_energy_eV": {"r²SCAN": 0.75, "HSE06": 0.67, "DD-PBE0": 0.07, "HISS": 0.4, "HSE06, relaxed": 0.63}, "of_which_the_images'_correction_in_r²SCAN_eV": 0.16, "a_lower_form_one_hop_away": {"hop": "from H on metal to a hydroxyl", "barrier_in_r²SCAN_eV": 1.31, "formation_energy_eV": {"r²SCAN": 0.57, "HSE06": 0.46, "DD-PBE0": -0.08, "HISS": 0.33, "HSE06, relaxed": 0.43}}, "to_add_for_a_free_energy_eV": {"for its H, against 0.05 bar of H₂": {"100 °C": 0.32}}}, {"charge": "−1", "searched_as": "a hydroxyl beside two trapped electrons", "starting_structures": "96, of which 24 gave electrons to the conduction band, 21 went to another place or bonding and 6 trapped their charge elsewhere in the film", "hydrogen_is": "a hydroxyl", "hydrogen": [{"nearest_O_Å": 1.014, "next_O_Å": 1.55, "between_those_O_Å": 2.54, "nearest_O's_metals": "Ga at 1.85 Å (4 O), Zn at 1.93 Å (4 O)", "Bader_charge_e": 0.64}], "trapped_electrons": {"of_the_highest_filled_level": "In with 3 O has 45% (and gains 1.01 e)"}, "from_the_chosen_site_Å": 3.5, "film's_change": {"furthest_move": "In by 2.59 Å", "move_over_0.5_Å": "1 In, 1 Zn and 4 O", "bonds_broken": "3 In–O and 1 Zn–O", "bonds_made": "1 In–O"}, "atoms_within_3.5_Å_xyz": "H 0.00 0.00 0.00; O -0.96 -0.32 0.09; O 1.41 0.35 -0.53; Ga -1.55 -0.38 -1.66; Zn -1.10 -1.49 1.63; O -0.53 1.01 -2.41; Ga 1.24 0.55 -2.33; Ga 2.77 -0.23 0.49; Zn -0.74 2.69 -1.16; O 0.02 2.98 0.52; O 2.46 -1.74 1.54; O -1.36 -2.10 -2.40; O -0.37 -3.19 1.32", "H's_wavenumbers_cm⁻¹": [2757, 1356, 897], "trapped_electrons'_Kohn–Sham_level_eV": {"r²SCAN": 0.07, "HSE06": -0.27, "DD-PBE0": -1.38, "HISS": -0.51, "HSE06, relaxed": -0.5}, "formation_energy_eV": {"r²SCAN": 0.66, "HSE06": 0.31, "DD-PBE0": -0.12, "HISS": 0.33, "HSE06, relaxed": 0.26}, "of_which_the_images'_correction_in_r²SCAN_eV": 0.13, "relaxed_at_+1,_in_r²SCAN_at_the_lower_cutoff": {"over_the_form_given_at_+1_eV": 0.34, "film's_furthest_atom_from_its_first_place_Å": 2.65}}], "level_(+1/−1)_from_the_conduction_edge_eV": {"r²SCAN": 0.53, "HSE06": 0.27, "DD-PBE0": -0.25, "HISS": 0.14, "HSE06, relaxed": 0.23}, "that_level_with_each_form_at_−1_eV": {"searched as H⁻ on metal": {"r²SCAN": 0.57, "HSE06": 0.45, "DD-PBE0": -0.15, "HISS": 0.17, "HSE06, relaxed": 0.41}, "searched as a hydroxyl beside two trapped electrons": {"r²SCAN": 0.53, "HSE06": 0.27, "DD-PBE0": -0.25, "HISS": 0.14, "HSE06, relaxed": 0.23}}, "that_level_with_the_lower_forms_one_hop_away_eV": {"r²SCAN": 0.48, "HSE06": 0.27, "DD-PBE0": -0.25, "HISS": 0.13, "HSE06, relaxed": 0.23}, "stable_charge_at_the_conduction_edge,_before_any_hop": {"r²SCAN": "+1", "HSE06": "+1", "DD-PBE0": "−1", "HISS": "+1", "HSE06, relaxed": "+1"}, "those_methods_agree_on_it": false, "notes": ["At charge +1, it settled outside the places or the bonding that were searched, and the values are for where it went.", "In the first form at −1, the film doesn't go back once the defect is undone, but in r²SCAN stays 0.80 eV over where it began.", "In the second form at −1, in r²SCAN and HSE06, the highest filled level lies over the conduction edge or within 0.3 eV of it, so in a larger cell the band may take its electrons.", "In the second form at −1, the film doesn't go back once the defect is undone, but in r²SCAN stays 0.79 eV over where it began."], "note_on_the_runs": "A run of rough relaxations has up to four, with the time of all and the steps of the longest.", "run_times": ["rough r²SCAN relaxations of a search, in our DFT code, 31 runs (168 to 169 atoms): 51 to 615 s each on 8 vCPUs (AMD EPYC).", "relaxations with a learned potential, and not DFT, 2 runs (169 atoms): 7 to 8 s each on one shared H100.", "r²SCAN relaxation and single point, in our DFT code, 6 runs (168 to 169 atoms): 263 to 959 s each on 8 vCPUs (AMD EPYC, Intel Xeon).", "single points in HSE06, DD-PBE0, HISS, with the search for lower states, in our DFT code, 3 runs (168 to 169 atoms): 43 to 73 s each on one H200.", "HSE06 relaxation and single point, in our DFT code, 3 runs (168 to 169 atoms): 22 to 36 s each on one H200.", "r²SCAN force constants by finite differences, in our DFT code, 3 runs (169 atoms): 231 to 704 s each on 8 vCPUs (AMD EPYC, Intel Xeon).", "the molecule H₂ in each method, in our DFT code (2 atoms): 55 s on one H200.", "rough r²SCAN relaxations of a search, in our DFT code, 26 runs (168 to 169 atoms): 332 to 5,903 s each on 4 vCPUs (AMD EPYC, Intel Xeon).", "single points in HSE06, DD-PBE0, HISS, with the search for lower states, in our DFT code (169 atoms): 45 s on one H100.", "HSE06 relaxation and single point, in our DFT code (169 atoms): 31 s on one H100.", "single points in r²SCAN, HSE06, DD-PBE0, HISS, with the search for lower states, in our DFT code (168 atoms): 151 s on one H200.", "single points in HSE06, with the search for lower states, in our DFT code (168 atoms): 49 s on one H200."]}